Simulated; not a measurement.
{"formula": "CeSc2I6", "space_group": "C2/m", "property": "a calculation that gave no result", "of": {"calculation": "a fit to the energies of spin orders", "settings": {"transition": "Néel"}}, "method": {"name": "a fit to the energies of spin orders, for the crystal as relaxed in r²SCAN+rVV10", "program": "The DFT code for the ground state"}, "notes": ["The remaining notes are on the crystal's structure and ground state.", "r²SCAN leaves the 4f electron of trivalent Ce at the Fermi level, which can make an insulator a metal. A partly filled 4f shell has several states in r²SCAN, and a calculation can end in one that is up to 0.1 eV per atom above the lowest.", "Beside the open 4f shell of trivalent Ce, Eu or Yb, the gap in r²SCAN+rVV10 usually opens at the 4f levels, and was 4 to 8 times too narrow in our tests on five oxides.", "r²SCAN+rVV10 can choose the wrong magnetic order, or give one to a crystal that really has none."], "caution": "Some of these results are doubtful; see the notes after them.", "structure": {"cell": {"a": 15.108, "b": 4.085, "c": 11.893, "beta": 119.02}, "sites": [["Ce", "2a", 0, 0, 0], ["Sc", "4i", 0.3484, 0, 0.6926], ["I", "4i", -0.002, 0, 0.2689], ["I", "4i", 0.3163, 0, 0.4165], ["I", "4i", 0.3147, 0, 0.9131]], "relaxed_in": "r²SCAN+rVV10", "starting_structure": "a calculated one from the Alexandria database"}, "ground_state": {"method": "r²SCAN+rVV10", "program": "dft", "energy_above_hull_meV_per_atom": 35, "magnetic_order": "antiferromagnetic"}, "notes_on_the_results": {"notes": ["Those differ slightly, which adds to the error of any difference between the runs, and can by itself fail a check.", "The calculation in r²SCAN+rVV10 gave no ordering temperature. The couplings were to be fitted to the energies of collinear orders. 14 runs were made, in cells of up to 18 atoms, of which 8 are left out, for moments that changed their sizes or directions. The k-meshes have 36 to 81 points. That leaves too few to fix the couplings, so there are no values. Spins that turn over or change size with their order don't follow a Heisenberg model.", "The remaining notes are on the crystal's structure and ground state.", "The ground state's band edges weren't searched for again with spin–orbit coupling, so its gap with that may be too wide."]}, "run_times": {"this_calculation": ["r²SCAN+rVV10 single point, 9 runs (18 atoms, 36 k-points, spin-polarised): 9 s to 3.0 min each on 16 vCPUs, summing to 8.6 min.", "r²SCAN+rVV10 single point, 7 runs (spin-polarised): from 48 s (9 atoms, 81 k-points) to 3.9 min (18 atoms, 36 k-points) on 16 vCPUs, summing to 13 min.", "Together these used 5.8 vCPU-hours."]}}